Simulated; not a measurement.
{"formula": "HfRhSb", "space_group": "F-43m", "property": "infrared spectrum", "method": {"name": "r²SCAN, from the harmonic vibrations at Γ and the Born charges", "program": "dft", "known_error": "In our tests of r²SCAN on 200 measured infrared and Raman lines of 41 crystals, half of the frequencies were within 1.6% and nine in ten within 7%, soft ones worst, but no intensity was compared with a measurement."}, "notes": ["By symmetry, the optical modes are 2T2, seen in both Raman and infrared spectra.", "Only a few kinds of bond are examined in naming a mode's motion, so it may also stretch others.", "The lines are at their harmonic, transverse frequencies. Stability away from Γ wasn't calculated. Intensities are areas, averaged over directions and for a mole of the formula as it's written. A relative one has the largest as 100. Only the main shares of the kinetic energy are given.", "The values leave out spin–orbit coupling.", "The remaining notes are on the crystal's structure and ground state.", "The gap in r²SCAN is typically 20 to 30% too narrow, by our tests."], "caution": "The crystal's structure or ground state is in some doubt; see the notes after the results.", "structure": {"cell": {"a": 6.265}, "sites": [["Hf", "4a", 0, 0, 0], ["Rh", "4c", 0.25, 0.25, 0.25], ["Sb", "4b", 0.5, 0.5, 0.5]], "relaxed_in": "r²SCAN", "starting_structure": "a calculated one from the Open Quantum Materials Database"}, "values": {"infrared_active_lines": 2, "strongest_line_cm-1": 202, "its_intensity_km_per_mol": 768, "total_intensity_km_per_mol": 848, "highest_polar_longitudinal_frequency_cm-1": 236, "lines": [{"frequency_cm-1": 161, "symmetry": "T2", "relative_intensity": 10, "raman_active": true, "kinetic_energy": "Hf 51%, Sb 45%"}, {"frequency_cm-1": 202, "symmetry": "T2", "relative_intensity": 100, "raman_active": true, "kinetic_energy": "Rh 70%, Sb 25%", "motion": "stretches Rh–Sb"}]}, "ground_state": {"method": "r²SCAN", "program": "dft", "energy_above_hull_meV_per_atom": 0, "magnetic_order": "none"}, "notes_on_the_results": {"notes": ["The Born charges, as means over directions and each element's atoms, are 3.13 for Hf, −4.70 for Rh and 1.57 for Sb. A flat surface's strongest phonon polariton, at which the permittivity is −1, lies at 234 cm⁻¹.", "The remaining notes are on the crystal's structure and ground state.", "Learned potentials relaxed some other structures of this formula and put them higher, and DFT didn't calculate them, so one may still be lower."]}, "run_times": {"this_property": ["r²SCAN DFPT Γ-point phonons, permittivity and Born charges with their ground state (3 atoms, 6×6×6 k-mesh, further k-points of its own for the field's response): 11 s on 4 vCPUs (AMD EPYC)."]}}